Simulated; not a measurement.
{"formula": "MnSc2NpO8", "space_group": "Cmmm", "property": "magnetic ordering temperature, exchange couplings and magnons", "method": {"name": "r²SCAN+U (U = 1.7 eV on Mn and 1 eV on Np) fit to collinear orders' energies, with a classical Monte Carlo", "program": "The DFT code and UppASD 6.0.2", "known_error": "On oxides and fluorides with a U it was mostly too low, and came within a quarter of the measured ordering temperature for 7 of 9 in our first test but only 1 of 11 in a second, where it gave 0.1 to 2 times the measured one, and it was far too high for a ferromagnetic iodide."}, "notes": ["These values belong to the calculated collinear order, which may well not be the real one, and another order would have others.", "The couplings are from the energies of collinear orders, with the relaxed crystal held. 20 runs were made, in cells of up to 24 atoms. The k-meshes have 32 to 72 points.", "The Curie–Weiss temperature is much rougher than an ordering temperature, and can have the wrong sign where couplings compete.", "With a U the couplings and magnons may still be too strong. Classical spins order too low, which can hide that in the temperature.", "The remaining notes are on the crystal's structure and ground state.", "The ground state's moments on neptunium are the spins alone, without the orbital moments that spin–orbit coupling brings. The real moments on neptunium, and their order, may be quite different, or they may vanish.", "In our tests on oxides, the gap in r²SCAN with a U missed measured ones by 0.5 eV on average, and was about as often too wide as too narrow.", "r²SCAN+U can choose the wrong magnetic order, or give one to a crystal that really has none."], "caution": "Some of these results are doubtful; see the notes after them.", "values": {"neel_temperature_K": null}, "structure": {"cell": {"a": 6.588, "b": 6.821, "c": 6.316}, "sites": [["Mn", "2a", 0, 0, 0], ["Sc", "4l", 0, 0.5, 0.2321], ["Np", "2d", 0, 0, 0.5], ["O", "4g", 0.2873, 0, 0], ["O", "4h", 0.3037, 0, 0.5], ["O", "8n", 0, 0.1853, 0.2342]], "relaxed_in": "r²SCAN+U (U = 1.7 eV on Mn and 1 eV on Np)", "starting_structure": "a calculated one from the Alexandria database"}, "ground_state": {"method": "r²SCAN+U", "program": "dft", "energy_above_hull_meV_per_atom": 60, "magnetic_order": "antiferromagnetic"}, "notes_on_the_results": {"notes": ["Because of the f moments of Np, none of the figures below is given as a value.", "They are fitted to E = −Σ J e·e over pairs of unit vectors, so a positive J favours parallel spins. There are 9 couplings, out to 7.3 Å, which take in those of longer bonds. Of the couplings, 2 are too small to tell from none, and taken as none. The fit has no separate term for 2 bonds within that reach, the shortest at 6.82 Å, so their couplings are either missing or taken in by others. The fit misses the energies by 0.07 meV per spin, where those energies span 26 meV per spin. The spins are Mn 3.0 and Np 1.0 μB, by the orders' net moments. Spin–orbit coupling is left out, and the functional describes the f moments of Np badly, so what follows may be far from the truth.", "The chief couplings in meV, each with the first atom's number of such neighbours and how their spins lie: Mn–Np +12.1 (2 at 3.16 Å, parallel), +0.18 (8 at 5.70 Å, half opposed), −0.08 (4 at 7.31 Å, opposed); Mn–Mn +1.6 (2 at 6.32 Å, parallel), −0.7 (2 at 6.59 Å, opposed); Np–Np −0.28 (2 at 6.32 Å, parallel), −0.8 (2 at 6.59 Å, opposed).", "All of one atom's couplings add up to: Mn +29.0, Np +25.5 meV. In such a sum each counts as positive where it favours this order. In the model, parallel spins lie 1.1 meV per spin above this order, with the structure held.", "Cooled in UppASD, the model ends in a spiral or canted state, 0.07 meV per spin below this order. That gain is 0.5% of the cooled state's energy. In that state the Mn–Np pairs at 5.70 Å that are opposed in this order have a mean cosine of +0.17, and the Mn–Np pairs at 5.70 Å that are parallel in this order have a mean cosine of +0.22. The gain is under twice what the fit misses its own energies by, so it doesn't show which state is really lower.", "In a classical Monte Carlo (UppASD) the cooled state orders at 31 K, against 106 K in mean field. That state isn't the collinear order that was calculated, but is nearly level with it and has no net moment either. In one direction its order has next to no stiffness, since its layers or chains are hardly coupled or since couplings cancel, and a lone layer or chain of such spins never quite orders. So the Monte Carlo's figure is only an estimate: the temperature at which the order spreads across the finite sample that was simulated, or across one of its layers. Whether and where the real crystal orders would depend on its anisotropy and on quantum fluctuations, which are left out. The Curie–Weiss temperature is +64 K for these classical spins.", "With the same couplings, quantum spins that all had one S would have mean-field and Curie–Weiss temperatures (S + 1)/S times as large as these classical ones. But the model's moments differ in size, and if the real spins do too, no such factor holds."]}, "run_times": {"this_property": ["r²SCAN+U single point, 20 runs (spin-polarised): from 20 s (12 atoms, 72 k-points) to 1.8 min (24 atoms, 32 k-points) on 4 vCPUs, summing to 16 min.", "UppASD, classical Heisenberg Monte Carlo temperature scan with the model's ground state (4 spins and 36 couplings per cell, supercells of some thousands of spins): 58 s on 16 vCPUs (AMD EPYC).", "Together these used 80 vCPU-minutes."]}}